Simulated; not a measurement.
{"formula": "V4O7", "space_group": "P-1", "property": "sound speeds, the Debye temperature, and rough estimates of the thermal conductivity", "method": {"name": "Christoffel's equation for sound, starting from the crystal as relaxed in BEEF-vdW", "program": "VASP 6.6.1", "run_in": "BEEF-vdW", "by_quantity": ["Debye temperature, longitudinal speed of sound, transverse speed of sound: BEEF-vdW, from the elastic constants"], "in_general": "The elastic constants, from strained cells in the ground state's own method, give the speeds and the Debye temperature. Cahill's model gives the conductivity of a glass, and Slack's formula a rough one for the crystal, with no scattering calculated and the anharmonicity guessed from Poisson's ratio. In our test on 51 measured crystals, with r²SCAN's elastic constants, Slack's was typically off by a factor of 2.6, either way. The ground state's own program gives the stresses. Our own scripts fit the elastic constants to them, and apply the published formulas.", "caveats": ["The ground state's runs didn't search the filling of the open d or f shell, so a state of lower energy, perhaps with a gap, may have been missed."]}, "values": {"longitudinal_sound_speed_of_a_polycrystal_in_km/s": 8.07, "shear_sound_speed_of_a_polycrystal_in_km/s": 4.24, "Debye_mean_of_the_sound_speeds_in_km/s": 4.72, "highest_sound_speed_in_any_direction_in_km/s": 8.48, "lowest_sound_speed_in_any_direction_in_km/s": 3.57, "acoustic_impedance_of_a_polycrystal_in_MRayl": 37.2, "Debye_temperature_from_the_elastic_constants_in_K": 645, "least_lattice_thermal_conductivity_at_300_K_by_Cahill's_model_in_W/(m_K)": 1.44, "lattice_thermal_conductivity_at_300_K_by_Slack's_formula_in_W/(m_K)": null}, "structure": {"cell": {"a": 5.577, "b": 6.843, "c": 7.067, "alpha": 64.38, "beta": 70.61, "gamma": 75.23}, "sites": [["V", "2i", 0.1842, 0.1024, 0.2575], ["V", "2i", 0.1875, 0.0947, 0.7598], ["V", "2i", 0.2806, 0.6287, 0.5862], ["V", "2i", 0.2889, 0.627, 0.0829], ["O", "2i", 0.0266, 0.1707, 0.0196], ["O", "2i", 0.0838, 0.3881, 0.2557], ["O", "2i", 0.1692, 0.7745, 0.2979], ["O", "2i", 0.2048, 0.9473, 0.5648], ["O", "2i", 0.3532, 0.3335, 0.5925], ["O", "2i", 0.4018, 0.5326, 0.8396], ["O", "2i", 0.4724, 0.8981, 0.8604]], "relaxed_in": "BEEF-vdW", "starting_structure": "a measured one from the Crystallography Open Database"}, "notes_on_the_results": {"notes": ["Sound, from the elastic constants by VASP's BEEF-vdW: in a polycrystal 8.07 km/s lengthwise and 4.24 in shear, from a bulk modulus of 190 GPa, a shear modulus of 82.7 GPa and a density of 4.61 g/cm³. Its acoustic impedance is 37.2 MRayl.", "The three waves' speeds in km/s are 7.73, 4.68 and 4.18 along a; 7.94, 4.50 and 4.10 along b; 8.17, 4.30 and 3.73 along c. Over all directions they range from 3.57 to 8.48.", "Debye temperature: 645 K, from a mean speed of 4.72 km/s, which is over the single crystal's directions and weights the slowest waves most.", "Cahill's model gives 1.44 W/(m K) at 300 K for the conductivity that its lattice would have as a glass, which is roughly the least that it could have.", "In BEEF-vdW it is a metal, whose electrons carry and scatter heat, so Slack's estimate is left out."]}, "run_times": {"this_calculation": ["The learned potential PET-OMat, finite-difference Hessian to precondition DFT's relaxation, 13 runs (22 atoms): 11 to 24 s each on 4 vCPUs (Intel Xeon), summing to 3.7 min.", "VASP, BEEF-vdW relaxation in a fixed cell for the elastic constants, 13 runs (22 atoms, 504 k-points, spin-polarised): from 2.3 h (6 steps) to 6.6 h (8 steps) on 32 vCPUs, summing to 55 h.", "Together these used 1764 vCPU-hours."]}}